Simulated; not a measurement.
{"formula": "Gd2HfO5", "space_group": "C2/c", "property": "Raman spectrum", "method": {"name": "harmonic modes at Γ, from force constants by displacements in r²SCAN, and Raman tensors by perturbation theory in PBEsol, with Placzek's formula for a powder's areas at 532 nm and 300 K, off resonance", "program": "The DFT code, with our own scripts for the modes, their symmetries and their areas", "known_error": "In our tests on 11 magnets with a gap, ten of them with a U, half of 62 measured Raman lines were met within 1.2%, and nine in ten within 3.8%."}, "notes": ["Strongest means of largest area. Widths aren't calculated, and a narrow line may stand taller.", "At third order the DFT code takes a magnet only in a GGA without a U, whose gap is usually far too narrow, and the response may then be several times too large. So the lines' areas, the permittivity and any longitudinal frequency are unsettled, and nothing that rests on them counts as a value.", "Only a few kinds of bond are examined in naming a mode's motion, so it may also stretch others.", "Scattering by magnons is left out.", "The values leave out spin–orbit coupling.", "The remaining notes are on the crystal's structure and ground state.", "The gap in r²SCAN is typically 20 to 30% too narrow, by our tests.", "r²SCAN can choose the wrong magnetic order, or give one to a crystal that really has none."], "caution": "Some of these results are doubtful; see the notes after them.", "structure": {"cell": {"a": 12.011, "b": 5.507, "c": 7.67, "beta": 113.87}, "sites": [["Gd", "8f", 0.1426, 0.4878, 0.2624], ["Hf", "4a", 0, 0, 0], ["O", "4e", 0, 0.1704, 0.25], ["O", "8f", 0.0761, 0.3221, 0.9624], ["O", "8f", 0.1711, 0.1599, 0.6421]], "relaxed_in": "r²SCAN", "starting_structure": "a calculated one from the Alexandria database"}, "values": {"lines_allowed_by_symmetry": 21, "strongest_line_cm-1": null, "strongest_line_percent_of_area": null, "strongest_line_efficiency_1e-9_per_cm_per_sr": null, "total_efficiency_1e-9_per_cm_per_sr": null, "lines": [{"frequency_cm-1": 60, "symmetry": "Ag", "area_percent_of_strongest": null, "kinetic_energy_and_motion": "Gd 88%"}, {"frequency_cm-1": 77, "symmetry": "Bg", "area_percent_of_strongest": null, "kinetic_energy_and_motion": "Gd 67%, O 33%"}, {"frequency_cm-1": 111, "symmetry": "Bg", "area_percent_of_strongest": null, "kinetic_energy_and_motion": "Gd 85%"}, {"frequency_cm-1": 123, "symmetry": "Ag", "area_percent_of_strongest": null, "kinetic_energy_and_motion": "Gd 97%"}, {"frequency_cm-1": 163, "symmetry": "Ag", "area_percent_of_strongest": null, "kinetic_energy_and_motion": "Gd 87%"}, {"frequency_cm-1": 174, "symmetry": "Bg", "area_percent_of_strongest": null, "kinetic_energy_and_motion": "Gd 91%"}, {"frequency_cm-1": 225, "symmetry": "Bg", "area_percent_of_strongest": null, "kinetic_energy_and_motion": "O 52%, Gd 48%"}, {"frequency_cm-1": 231, "symmetry": "Ag", "area_percent_of_strongest": null, "kinetic_energy_and_motion": "O 92%"}, {"frequency_cm-1": 266, "symmetry": "Bg", "area_percent_of_strongest": null, "kinetic_energy_and_motion": "O 96%"}, {"frequency_cm-1": 314, "symmetry": "Ag", "area_percent_of_strongest": null, "kinetic_energy_and_motion": "O 87%"}, {"frequency_cm-1": 366, "symmetry": "Ag", "area_percent_of_strongest": null, "kinetic_energy_and_motion": "O 97%; stretches Gd–O"}, {"frequency_cm-1": 367, "symmetry": "Bg", "area_percent_of_strongest": null, "kinetic_energy_and_motion": "O 98%; stretches Gd–O"}, {"frequency_cm-1": 405, "symmetry": "Bg", "area_percent_of_strongest": null, "kinetic_energy_and_motion": "O 99%; stretches Gd–O"}, {"frequency_cm-1": 430, "symmetry": "Ag", "area_percent_of_strongest": null, "kinetic_energy_and_motion": "O 98%; stretches Gd–O"}, {"frequency_cm-1": 462, "symmetry": "Ag", "area_percent_of_strongest": null, "kinetic_energy_and_motion": "O 99%; stretches Gd–O"}, {"frequency_cm-1": 507, "symmetry": "Bg", "area_percent_of_strongest": null, "kinetic_energy_and_motion": "O 99%; stretches Hf–O and Gd–O"}, {"frequency_cm-1": 520, "symmetry": "Ag", "area_percent_of_strongest": null, "kinetic_energy_and_motion": "O 99%; stretches Gd–O and Hf–O"}, {"frequency_cm-1": 526, "symmetry": "Bg", "area_percent_of_strongest": null, "kinetic_energy_and_motion": "O 99%; stretches Gd–O and Hf–O"}, {"frequency_cm-1": 543, "symmetry": "Bg", "area_percent_of_strongest": null, "kinetic_energy_and_motion": "O 99%; stretches Gd–O and Hf–O"}, {"frequency_cm-1": 667, "symmetry": "Ag", "area_percent_of_strongest": null, "kinetic_energy_and_motion": "O 100%; stretches Hf–O and Gd–O"}, {"frequency_cm-1": 713, "symmetry": "Bg", "area_percent_of_strongest": null, "kinetic_energy_and_motion": "O 99%; stretches Hf–O"}], "optical_modes_by_where_symmetry_allows_them": {"Raman": "10Ag + 11Bg", "infrared": "12Au + 12Bu"}, "mean_electronic_permittivity_in_PBEsol": null}, "ground_state": {"method": "r²SCAN", "program": "dft", "energy_above_hull_meV_per_atom": 60, "magnetic_order": "antiferromagnetic"}, "notes_on_the_results": {"notes": ["By the unsettled areas, the line of largest area, at 430 cm⁻¹ and of symmetry Ag, has an efficiency of 115 × 10⁻⁹ per cm and steradian, and 17% of the area of all the lines. Together, they have 665 × 10⁻⁹ per cm and steradian.", "The line at 60 cm⁻¹ is 82% as strong as the strongest, so a small error could make them change places.", "In the vibration at 430 cm⁻¹, with the largest move of an atom taken as 0.1 Å, the first-order changes of length include −0.02 to +0.04 Å for Hf–O (2.07 to 2.13 Å long, and changing most at 2.09) and −0.10 to +0.07 Å for Gd–O (2.21 to 2.42 Å long, and changing most at 2.23).", "For the three strongest lines by the unsettled areas, the sites with at least 15% of the kinetic energy are: O3 (68%) and O2 (30%) in the Ag line at 430 cm⁻¹; Gd (88%) in the Ag line at 60 cm⁻¹; O2 (71%) and O3 (25%) in the Bg line at 405 cm⁻¹. An element's sites are numbered in the structure's order.", "A separate calculation of its harmonic spectrum, by frozen waves, found no imaginary mode at its own wavevectors.", "The remaining notes are on the crystal's structure and ground state.", "Another structure of this formula, one from the Materials Project in space group Pnma, lies 11 meV per atom below the crystal."]}, "run_times": {"this_property": ["r²SCAN finite-difference Γ-point phonons with their ground state (16 atoms, 36 k-points, spin-polarised): 7.3 min on 16 vCPUs (AMD EPYC).", "PBEsol single point, 2 runs (16 atoms, 36 k-points, spin-polarised): 20 to 23 s each on 4 vCPUs (Intel Xeon).", "PBEsol single point (16 atoms, 200 k-points, spin-polarised): 41 s on 16 vCPUs (Intel Xeon).", "PBEsol DFPT Raman tensors and χ⁽²⁾ with their ground state (16 atoms, 18 k-points, 144-point k-mesh for the field's response in a reduced basis, spin-polarised): 81 min on 16 vCPUs (Intel Xeon).", "PBEsol single point with band energies, 2 runs (16 atoms, 200 k-points, spin-polarised): 29 s (bands at 158 k-points) and 39 s (bands at 46 k-points) on 16 vCPUs.", "Together these used 24 vCPU-hours."]}}